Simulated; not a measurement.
{"property": "adsorption energy beyond DFT", "adsorbate": "AcOH", "adsorbate_name": "acetic acid", "adsorbate_formula": "C2H4O2", "surface": "bare TiN(100)", "series": ["Adsorption of the carboxylic acids, RCOOH, on bare TiN(100), changing the group R", "Adsorption of AcOH on the bare (100) faces of cubic nitrides and carbides, changing the compound", "Adsorption of AcOH on the metals, nitrides and oxides that meet in selective deposition, changing the surface"], "definition": "The energy of the slab with one adsorbate, less those of the relaxed clean slab and the free adsorbate, so that a negative one means binding. It has no zero-point, thermal or spin–orbit term.", "slab": "The slab was cut from the bulk crystal, with 4 atomic layers. The lowest 2 are held at the bulk's places. Its cell has 52 Ti and 52 N, and one adsorbate on one side, which is 0.86 per nm².", "structures": "A value beyond DFT is from single points on r²SCAN+rVV10's lattice and structures, and not at its own minimum. The structure with the adsorbate is the lowest found in which it stays whole, from poses that learned potentials proposed. 1 of its O is bonded to 1 Ti of the surface. It donates 1 hydrogen bond.", "methods": {"RPA": "Exact exchange and the RPA's correlation on PBEsol's orbitals, with PAW, cutoffs of 570 eV for the orbitals and 200 eV for the response, and the DFT code's own corrections for that cutoff and for the mesh. It takes the whole slab, without spin, in a cell 24 Å high, with a shifted 2×2 mesh, and the free adsorbate in a box. The slab has Fermi–Dirac smearing of 0.1 eV.", "the functionals": "Plane-wave PAW DFT, with a dipole correction and Gaussian smearing of 0.2 eV, extrapolated to none. r²SCAN+rVV10 relaxed the slabs at a cutoff of 570 eV with a shifted 2×2 mesh, and their energies are single points with a Γ-centred 3×3 mesh. rev-vdW-DF2 and vdW-DF2 each relaxed the lowest structure and its references again, with no search of its own (so a looser form may be lower in it) and with the slab scaled to its own lattice, at 510 eV (570 for vdW-DF2). The free adsorbate is in a box, at Γ with 0.01 eV of smearing. The DFT code's cutoffs are the middle of a smooth edge, and its single points have its search for lower electronic states. The slab's runs have no spin."}, "known_errors": {"beyond DFT": "This sort of face and adsorbate is unchecked against measurements. In tests of convergence alone, a finer mesh or a higher response cutoff moved the RPA by 0.01 eV (1%) on average.", "the functionals": "Against 5 measured energies of small molecules on RuO₂, IrO₂ and TiN, r²SCAN+rVV10 failed our check. It missed them by 0.47 eV on average (41% of their mean), mostly binding too strongly. The other methods' errors in the energies were 31% in rev-vdW-DF2, 17% in vdW-DF2 and 36% in RPBE. Against the RPA on its own structures, on Cu, Ru, Mo and TiN, r²SCAN+rVV10 bound molecules more strongly by 0.42 eV on average (44%, in 38 cases), and atoms and radicals by 0.45 eV (12%, in 17). rev-vdW-DF2 did so by 21% and 13%. In 70 random cases, two searches that were at least as thorough as this one differed by over 0.05 eV in five (by up to 1.2 eV, or about 50%), and in a sixth only one of them found a minimum with the molecule whole. So a lower structure is missed in a few per cent or more. In 25 cases, 1.3 to 2 times the area moved the energy by 0.02 eV on average (1%), and 0.19 at most. On ten metallic faces two more held layers moved CO's and O's energies by 0.06 eV on average (2%), and by 0.13 at most. "}, "doubts": ["Some of these results are doubtful; see the notes after them."], "adsorption_energy_eV": {"RPA": -0.92, "r²SCAN+rVV10": -1.21, "rev-vdW-DF2": -1.05, "vdW-DF2": -0.92}, "agreement": "All the methods agree on the sign.", "structure": {"about": "In Å, from the slab's nearest atom, with z along the outward normal.", "cell_ang": [[10.77, 0.0, 0.0], [0.0, 10.77, 0.0], [0.0, 0.0, 27.0]], "adsorbate": ["C -1.61 -0.32 4.39", "C -1.34 -0.26 2.93", "O -2.23 -0.44 2.09", "O -0.10 -0.01 2.61", "H -1.03 -1.12 4.84", "H -2.67 -0.48 4.57", "H -1.29 0.61 4.86", "H -0.02 0.00 1.55"], "nearest_atoms_of_the_slab": ["N 0.00 0.00 0.00", "Ti -2.13 -0.42 -0.09", "Ti -0.43 2.10 -0.19", "Ti 0.40 -2.11 -0.19", "Ti 2.09 0.41 -0.20", "N -4.17 -0.84 -0.06", "N -2.51 1.67 -0.05", "N -1.67 -2.50 -0.05", "N 1.65 2.48 -0.04", "N 2.47 -1.66 -0.04", "Ti -3.74 -2.91 -0.19", "Ti -4.58 1.24 -0.19", "Ti -0.03 -0.01 -2.17"]}, "notes_on_the_results": {"doubts": ["In the runs for the RPA, the DFT code warned of density in vacuum."]}, "run_times": ["the RPA on PBEsol's orbitals, in the DFT code (112 atoms): 303 s on one H100.", "the RPA on PBEsol's orbitals, in the DFT code (104 atoms): 251 s on one H200.", "the RPA on PBEsol's orbitals, for the free adsorbate, in the DFT code (8 atoms): 24 s on one H100."]}